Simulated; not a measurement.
{"formula": "ErRu2Si2", "space_group": "I4/mmm", "property": "optical response and colour of a metal", "method": {"name": "r²SCAN", "program": "our DFT code", "known_error": "In our tests on 21 metals, its reflectance near 633 nm missed the measured one by 4 percentage points in the median, but by 19 to 28 in copper, TiN and AuAl₂, and in an earlier test by 38 in VN."}, "notes": ["The spectrum is that of independent particles, without local fields or spin–orbit coupling. The free electrons' damping isn't calculated, but taken as 0.1 eV. The transitions between bands are smeared by 0.1 eV, and their lifetimes, which would smooth peaks and dips, are left out.", "A reflectance is a flat surface's at normal incidence, and the colour is that of its mirror reflection in daylight. They and ε are means over polarisations. The film is free-standing and has that mean ε, and the sunlight is AM1.5G. The sphere is far smaller than the wavelength, and a value for a range is a mean over photon energy.", "The 4f electrons of Er are held in the core, so every transition from or to them is missing.", "The lowest plasmon is taken as the first energy at which ε₁ rises through zero with an ε₂ under 2, or under 5 if that zero is sharp. The strongest peak of energy loss can lie far higher. Over 8 eV ε₁ often grazes zero, so the plasmon can be many eV wide, and another zero could have counted. Its energy hasn't been tested against measurement.", "The remaining notes are on the crystal's structure and ground state.", "Er is calculated as trivalent, with its 4f electrons held in the core, so their moment and levels are left out. Its PAW file is pslibrary's, regenerated with an added f projector that was set by agreement with VASP."], "values": {"unscreened_plasma_energy_of_free_electrons_eV": 4.72, "least_unscreened_plasma_energy_over_polarisations_eV": 4.28, "polarisation_of_plasmon_and_onset": "along c", "lowest_plasmon_eV": 18.41, "interband_onset_eV": null, "reflectance_percent": {"450 nm": 39, "550 nm": 46, "633 nm": 46, "650 nm": 46}, "permittivity_at_633_nm": {"ε1": 6.0, "ε2": 15}, "interband_ε2": {"0.5 eV": 37, "0.75 eV": 31, "1 eV": 22, "1.25 eV": 16, "1.5 eV": 9.6, "2 eV": 15, "3 eV": 10, "5 eV": 8.7}, "colour_CIELAB": {"L*": 74, "a*": -3, "b*": 7, "C*": 7}, "sunlight_absorbed_by_an_opaque_piece_percent": 48, "daylight_through_a_10_nm_film_percent": 30, "width_of_hyperbolic_range_eV": 0.0, "absorption_of_a_small_sphere_in_water_um2_per_um3": {"400 to 700 nm": 18, "700 to 1350 nm": 8.3}, "mean_interband_ε2_from_800_to_2500_nm": 23}, "structure": {"cell": {"a": 4.151, "c": 9.453}, "sites": [["Er", "2a", 0, 0, 0], ["Ru", "4d", 0, 0.5, 0.25], ["Si", "4e", 0, 0, 0.3683]], "relaxed_in": "r²SCAN", "starting_structure": "a calculated one from the Materials Project"}, "ground_state": {"method": "r²SCAN", "program": "our DFT code", "energy_above_hull_meV_per_atom": 0, "magnetic_order_without_4f_moments": "none"}, "notes_on_the_results": {"notes": ["The free electrons' plasma energy is 4.72 eV (4.3 across c and 5.5 along c). The plasmon is given for light polarised along c, where the crystal conducts best. That polarisation's ε₁ first rises through zero at 2.60 eV, but with an ε₂ of 6.2 that is too damped to count as a plasmon. The lowest zero that is sharp, or has little loss, is the plasmon at 18.41 eV.", "Up to 8 eV, the mean ε₂ of the transitions between bands has local peaks of 42 at 0.6 eV and 15 at 2.1 eV. For light polarised along c, the ε₂ of the transitions between bands is already over 1 at 0.3 eV, the lowest energy that is looked at, so no onset is given. A clear window, in which it stays under 1 just above the plasmon, is looked for only where the plasmon lies under 5 eV.", "At 633 nm, by axis, ε is 10 + 17i across c and −2.3 + 9.8i along c.", "The absorption of a small sphere of it in water has no strong, clear peak between 0.5 and 5 eV, but rises to 41 μm² per μm³ by 5 eV. The sphere's plasmon needs ε₁ near −3.5 and a small ε₂.", "From 1.42 eV to 2.59 eV, ε₁ is negative for one polarisation and positive for another, and that is the widest of several such stretches. But to count as hyperbolic it has to be larger in size than ε₂ in both, and no such range is 0.05 eV wide. Within that stretch it comes nearest at 1.63 eV, where ε is 6.7 + 10i across c and −7.1 + 10i along c."]}, "run_times": {"this_property": ["Our DFT code, r²SCAN single point with independent-particle optics (5 atoms, 864 k-points, 40 empty bands): 2.6 min on 4 vCPUs (AMD EPYC)."]}}